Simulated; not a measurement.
{"what": "The least recoil energy that knocks Ti off a surface, as in sputtering and in the ion step of plasma atomic layer etching", "surface": "bare anatase TiO₂(101)", "kick": "It's given to the Ti atom, 50° from the outward normal, towards one azimuth that was drawn at random from those with no atom straight ahead.", "series": "Other records change the material, its ending, the modifier, its coverage, the kicked atoms or the angle.", "method": "Born–Oppenheimer molecular dynamics in plane-wave PAW DFT, with r²SCAN in VASP, a cutoff of 400 eV and no dipole correction. It has Γ alone, Gaussian smearing of 0.08 eV, whose free energy it follows, and the PAW files O and Ti_pv.", "search": "The kicked atoms are given one common velocity, and the rest start still, at 0 K. Velocity Verlet moves them on VASP's forces, with no thermostat and a time step that keeps each move under about 0.1 Å. As bonds stretch, the electrons are solved again from spin-polarised starts, and a lower state is taken. A trial near the threshold then goes back to about where that state became the lower. The energy that it still gains is added to the outward motion of the kicked atoms and their ligands. A trial ends once the leading atom has turned back, or has come clear, with whatever it carries, by 2.5 Å more than the covalent radii's sum and at least 4 Å, or by 0.8 Å less once it's over the whole slab and pulled by under 0.2 eV/Å. One that does neither in 1.6 ps or 700 steps, or that nears the slab's next image, counts as not leaving. One that is clear counts as leaving if it has energy to spare. That is its kinetic energy along the normal, less the binding that remains and the numerical drift of the total energy, of which a hot molecule, or one with atoms that weren't kicked, is charged only its rise's share. The binding comes from the slab and the fragment calculated apart, each neutral and as it stands. Kicks are tried until one that takes it off and one that doesn't lie within 6%. That assumes that a stronger kick never does less, which can fail where the atom runs into others or can take them with it.", "limits": "This is one site and one direction, and counts only the first flight. What leaves is taken to be neutral, and the electrons stay in their lowest state that was found. Their total spin is free to change, which a real flight may be too quick for, and would then cost more. There are no vibrations, which would spread the threshold, and no spin–orbit coupling, which would lower it for a heavy open-shell atom. It isn't the ion energy at which sputtering begins, since an ion passes on only part of its energy, and that has to be turned outwards.", "check_against_measurements": "Three thresholds in r²SCAN were checked against electron-beam damage. A threshold's largest part is the energy to free an atom, which was checked by 24 elements' cohesive energies, without zero-point or spin–orbit terms. In r²SCAN those are a mean of 0.36 eV (6%) off, and the differences between elements 0.51 eV (25%), of which 94% have the right sign. The three thresholds meet the marks that were set beforehand, and those differences miss theirs, of 20%. Neither check has a surface of this sort, so it's unchecked.", "slab": "Ti₄₈O₉₆, over 116 Å². The slab was cut from the bulk crystal, with 4 corrugated layers, of which the lowest is held. Its back is bare and relaxed. Its lattice is r²SCAN+rVV10's, from our DFT code. Its free atoms were relaxed in r²SCAN in VASP, to a largest force of 0.03 eV/Å.", "threshold_in_r²SCAN": {"no_threshold": "The search was stopped unfinished, for want of computing time. A kick of 38.45 eV took the Ti off, as TiO. The threshold may be much lower."}, "the_kicked_atoms": {"about": "In r²SCAN, before the kick. Bonds are judged by distance, up to 1.25 times the covalent radii's sum, but none is counted between a compound's cations, and only one for an H on a non-metal. Bader's charges scatter by about 0.1 e between like atoms.", "kicked_mass_Da": 47.9, "depth_of_the_Ti_under_the_highest_atom_Å": 0.87, "bonds_to_the_rest_Å": {"Ti–O": [1.79, 1.83, 1.97, 1.97, 2.04]}, "in_the_way": "Going straight, a kicked Ti would pass 2.47 Å from Ti 116. They're 3.07 Å apart at rest, and their covalent radii sum to 3.20. So it probably has to squeeze past, and the threshold may not be a measure of its bonds alone.", "Bader_charges_e": {"the_kicked_Ti": 2.22, "mean_of_the_atoms_that_hold_it": {"O": -1.13}}, "the_slab's_gap_on_these_k_points_eV": 2.86}, "frozen_removal_energy": {"about": "The energy to take the kicked atoms far away with every atom frozen, theirs and the slab's, as single points on the r²SCAN structure. The slab and the free atoms are each neutral, and each the lowest that a few starting spins led to. The other methods start from r²SCAN's electronic states, and only rVV10 has long-range dispersion. Nothing relaxes, so it's more than a desorption energy.", "eV": {"r²SCAN": 21.23, "r²SCAN+rVV10": 21.47, "PBEsol": 21.92, "RPBE": 19.85, "HSE06": 21.1}, "the_methods": "agree that it costs energy", "spread_eV": 2.07, "spread_%_of_r²SCAN's": 9.8, "moments_in_r²SCAN_μB": {"free Ti": 4, "the slab that is left": 4.0}, "note": "That is r²SCAN's lowest state of the free atom, but the real one's has 2 unpaired electrons, by ASE's table."}, "trials_in_r²SCAN": [{"kick_eV": 38.45, "outcome": "TiO leaves", "after_fs": 126, "steps_calculated": 143, "highest_rise_Å": 5.6, "kinetic_energy_along_the_normal_eV": 3.48, "binding_that_remains_eV": 0.98, "spare_eV": 2.44, "drift_of_the_total_energy_%_of_the_kick": 0.4}, {"kick_eV": 46.71, "outcome": "TiO leaves", "after_fs": 108, "steps_calculated": 172, "highest_rise_Å": 5.71, "kinetic_energy_along_the_normal_eV": 6.94, "binding_that_remains_eV": 1.02, "spare_eV": 5.87, "drift_of_the_total_energy_%_of_the_kick": 0.3}], "tests_of_the_method": {"The frozen removal energy in r²SCAN on a shifted 2×2 mesh": {"eV": 21.22, "difference_eV": -0.02, "difference_%": -0.1}}, "structure": {"about": "In Å, with atoms counted from 0.", "cell": [[11.325, 0.0, 0.0], [0.0, 10.247, 0.0], [0.0, 0.0, 26.8]], "symbols": ["O", "O", "O", "O", "O", "O", "Ti", "Ti", "Ti", "Ti", "Ti", "Ti", "O", "O", "O", "O", "O", "O", "O", "O", "O", "O", "O", "O", "Ti", "Ti", "Ti", "Ti", "Ti", "Ti", "O", "O", "O", "O", "O", "O", "O", "O", "O", "O", "O", "O", "Ti", "Ti", "Ti", "Ti", "Ti", "Ti", "O", "O", "O", "O", "O", "O", "O", "O", "O", "O", "O", "O", "Ti", "Ti", "Ti", "Ti", "Ti", "Ti", "O", "O", "O", "O", "O", "O", "O", "O", "O", "O", "O", "O", "Ti", "Ti", "Ti", "Ti", "Ti", "Ti", "O", "O", "O", "O", "O", "O", "O", "O", "O", "O", "O", "O", "Ti", "Ti", "Ti", "Ti", "Ti", "Ti", "O", "O", "O", "O", "O", "O", "O", "O", "O", "O", "O", "O", "Ti", "Ti", "Ti", "Ti", "Ti", "Ti", "O", "O", "O", "O", "O", "O", "O", "O", "O", "O", "O", "O", "Ti", "Ti", "Ti", "Ti", "Ti", "Ti", "O", "O", "O", "O", "O", "O"], "positions": [[11.323, 1.525, 2.0], [3.773, 1.525, 2.0], [1.886, 6.649, 2.0], [7.548, 1.525, 2.0], [5.661, 6.649, 2.0], [9.436, 6.649, 2.0], [11.324, 3.12, 2.878], [3.774, 3.12, 2.878], [1.886, 8.243, 2.878], [7.549, 3.12, 2.878], [5.661, 8.243, 2.878], [9.436, 8.243, 2.878], [1.886, 3.627, 2.66], [5.661, 3.627, 2.66], [3.773, 8.751, 2.66], [9.436, 3.627, 2.66], [7.548, 8.751, 2.66], [11.323, 8.751, 2.66], [11.324, 5.083, 3.402], [3.773, 5.083, 3.402], [1.886, 10.207, 3.402], [7.548, 5.083, 3.402], [5.661, 10.207, 3.402], [9.436, 10.207, 3.402], [11.323, 0.345, 3.408], [3.773, 0.345, 3.408], [1.885, 5.469, 3.408], [7.548, 0.345, 3.408], [5.66, 5.469, 3.408], [9.435, 5.469, 3.408], [11.324, 2.171, 4.378], [3.774, 2.171, 4.378], [1.886, 7.295, 4.378], [7.549, 2.171, 4.378], [5.661, 7.295, 4.378], [9.436, 7.295, 4.378], [1.881, 5.029, 5.464], [5.66, 5.03, 5.463], [3.78, 10.153, 5.464], [9.44, 5.029, 5.464], [7.544, 10.153, 5.465], [-0.002, 10.154, 5.463], [-0.001, 1.655, 6.327], [3.775, 1.651, 6.326], [1.885, 6.774, 6.326], [7.548, 1.65, 6.327], [5.661, 6.779, 6.327], [9.437, 6.775, 6.327], [1.887, 2.059, 6.387], [5.661, 2.061, 6.384], [3.772, 7.182, 6.388], [9.435, 2.058, 6.389], [7.55, 7.183, 6.387], [-0.002, 7.184, 6.385], [-0.001, 3.554, 6.966], [3.774, 3.556, 6.968], [1.886, 8.68, 6.966], [7.549, 3.556, 6.966], [5.661, 8.677, 6.968], [9.436, 8.679, 6.968], [1.887, 3.938, 7.027], [5.662, 3.941, 7.025], [3.773, 9.062, 7.027], [9.435, 3.938, 7.027], [7.55, 9.061, 7.028], [-0.001, 9.064, 7.025], [0.0, 0.598, 7.871], [3.778, 0.6, 7.872], [1.879, 5.723, 7.872], [7.543, 0.599, 7.872], [5.663, 5.722, 7.871], [9.441, 5.723, 7.872], [1.883, 3.515, 9.002], [5.662, 3.513, 9.003], [3.776, 8.639, 9.002], [9.438, 3.515, 9.002], [7.544, 8.639, 9.003], [-0.001, 8.637, 9.003], [-0.002, 0.176, 9.843], [3.774, 0.181, 9.844], [1.885, 5.304, 9.844], [7.547, 0.181, 9.845], [5.662, 5.3, 9.843], [9.437, 5.304, 9.844], [1.887, 0.566, 9.902], [5.66, 0.571, 9.899], [3.772, 5.69, 9.898], [9.435, 0.565, 9.9], [7.55, 5.689, 9.902], [-0.002, 5.695, 9.9], [-0.002, 2.053, 10.492], [3.772, 2.056, 10.502], [1.888, 7.178, 10.503], [7.55, 2.055, 10.502], [5.661, 7.177, 10.493], [9.435, 7.179, 10.501], [1.884, 2.464, 10.551], [5.661, 2.463, 10.554], [3.775, 7.586, 10.55], [9.437, 2.463, 10.55], [7.547, 7.587, 10.551], [-0.002, 7.586, 10.554], [1.876, 4.218, 11.405], [5.661, 4.219, 11.407], [3.783, 9.342, 11.405], [9.445, 4.217, 11.405], [7.539, 9.342, 11.406], [-0.002, 9.343, 11.407], [1.875, 1.974, 12.508], [5.662, 1.973, 12.509], [3.785, 7.096, 12.506], [9.445, 1.973, 12.507], [7.537, 7.097, 12.508], [-0.002, 7.097, 12.509], [1.886, 3.804, 13.46], [5.661, 3.802, 13.461], [3.773, 8.928, 13.456], [9.436, 3.804, 13.458], [7.547, 8.928, 13.459], [-0.002, 8.926, 13.461], [-0.002, 4.202, 13.457], [3.773, 4.196, 13.455], [1.886, 9.321, 13.453], [7.549, 4.197, 13.455], [5.661, 9.326, 13.456], [9.435, 9.32, 13.455], [-0.002, 0.513, 14.256], [3.771, 0.522, 14.245], [1.889, 5.645, 14.247], [7.551, 0.521, 14.247], [5.661, 5.637, 14.256], [9.434, 5.645, 14.246], [1.882, 1.028, 14.026], [5.661, 1.026, 14.026], [3.777, 6.153, 14.025], [9.439, 1.028, 14.025], [7.545, 6.152, 14.026], [-0.002, 6.15, 14.026], [1.875, 2.638, 14.893], [5.663, 2.637, 14.894], [3.784, 7.763, 14.89], [9.446, 2.638, 14.891], [7.536, 7.762, 14.893], [-0.001, 7.761, 14.894]], "held_atoms": [0, 1, 2, 3, 4, 5, 6, 7, 8, 9, 10, 11, 12, 13, 14, 15, 16, 17, 18, 19, 20, 21, 22, 23, 24, 25, 26, 27, 28, 29, 30, 31, 32, 33, 34, 35], "kicked_atoms": [132], "direction_of_the_kick": [0.265, -0.719, 0.643], "moves_of_over_0.2_Å_by_the_end_of_the_trial_at_38.45_eV": {"O 104": [-0.22, 0.0, -0.03], "O 109": [-0.02, -0.03, 0.25], "O 110": [0.05, 0.21, 0.63], "O 113": [0.13, -0.07, 0.13], "Ti 114": [0.04, -0.32, 0.28], "Ti 116": [0.01, 0.23, -0.22], "Ti 119": [0.0, 0.02, 0.33], "O 120": [0.0, -0.13, 0.23], "O 122": [0.17, 0.1, 0.31], "O 124": [0.27, 0.22, -0.51], "O 125": [-0.03, -0.04, -0.2], "O 126": [-0.11, 0.0, 0.31], "O 127": [0.75, -0.79, 0.4], "O 128": [0.08, 0.06, 0.26], "O 129": [0.17, -0.26, 0.3], "O 130": [-0.05, -0.02, 0.28], "Ti 132": [3.11, -8.34, 5.6], "Ti 133": [0.23, -0.07, 0.3], "Ti 134": [-0.03, -0.41, 0.13], "O 138": [0.38, 0.31, 0.36], "O 139": [0.09, -0.02, 0.22], "O 140": [0.09, -3.6, 4.2], "O 141": [-0.24, 0.07, 0.08], "O 143": [-0.24, -0.08, 0.18]}}, "run_times": ["r²SCAN relaxation in VASP (144 atoms): 3,205 s on 32 vCPUs (AMD EPYC).", "single point in VASP (r²SCAN), 6 runs (142 to 144 atoms): 202 to 1,777 s each on 32 vCPUs (AMD EPYC, Intel Xeon).", "single points of a free atom or molecule in VASP, in several spin states (r²SCAN), 3 runs (1 to 2 atoms): 158 to 1,972 s each on 16 vCPUs (AMD EPYC, Intel Xeon).", "a leg of a r²SCAN trajectory in VASP, 41 runs (144 atoms): 3,352 to 8,306 s each on 32 vCPUs (AMD EPYC, Intel Xeon).", "single points in VASP (r²SCAN, r²SCAN+rVV10, PBEsol, RPBE), 2 runs (143 to 144 atoms): 353 to 809 s each on 32 vCPUs (AMD EPYC, Intel Xeon).", "single points of a free atom or molecule in VASP, in several spin states (r²SCAN, r²SCAN+rVV10, PBEsol, RPBE) (1 atoms): 1,097 s on 16 vCPUs (AMD EPYC).", "r²SCAN single point in VASP, with Bader's charges by critic2 (144 atoms): 219 s on 32 vCPUs (Intel Xeon).", "single points in VASP (r²SCAN, HSE06), 2 runs (143 to 144 atoms): 1,520 to 6,235 s each on 32 vCPUs (AMD EPYC).", "single points of a free atom or molecule in VASP, in several spin states (r²SCAN, HSE06) (1 atoms): 912 s on 16 vCPUs (AMD EPYC)."]}